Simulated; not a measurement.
{"formula": "SrIrO4", "space_group": "C2/c", "property": "electronic permittivity and Born charges", "method": {"name": "HSE06 perturbation theory, with the ions held, on the structure from r²SCAN, in its magnetic order", "program": "dft", "known_error": "In our tests of HSE06 on 15 magnetic insulators, beside four in which it gave no value or didn't finish, the electronic permittivity was typically 6% from the measured one, and no crystal's mean error was much over 10%, except in two compounds of Eu, whose values were 20 and 51% too high, but no tested crystal had a moment on a 4d or 5d metal."}, "notes": ["The indices and the reflectance, at normal incidence, hold well below the gap and above the vibrations, and the polarisability is by Clausius and Mossotti's relation. A single permittivity is a mean over directions, and the single index and the reflectance follow from the mean electronic permittivity. The principal indices are listed lowest first, and the birefringence is their spread.", "Tensors have x along a and y in the plane of a and b, and a Born tensor is that of the atom at its site's listed position, with a row for each direction of the field. An element's sites are numbered in the structure's order.", "The structure's stability wasn't tested in HSE06.", "The values leave out spin–orbit coupling.", "The remaining notes are on the crystal's structure and ground state.", "The magnetic orders were compared without spin–orbit coupling, which is strong on Ir, and can change which is lowest.", "r²SCAN can choose the wrong magnetic order, or give one to a crystal that really has none."], "caution": "Some of these results are doubtful; see the notes after them.", "values": {"electronic_permittivity": 4.96, "refractive_index": 2.23, "principal_refractive_indices": [1.988, 2.26, 2.413], "birefringence": 0.425, "reflectance_below_the_gap": 0.145, "electronic_polarisability_Å3_per_formula_unit": 12.3, "electronic_permittivity_tensor": [[3.99, 0, -0.24], [0, 5.11, 0], [-0.24, 0, 5.79]], "born_charges_e": [{"site": "Sr", "mean": 2.88, "tensor": [[3.0, 0, -0.25], [0, 3.27, 0], [0.02, 0, 2.37]]}, {"site": "Ir", "mean": 4.83, "tensor": [[3.37, 0, 0.06], [0, 4.54, 0], [-0.81, 0, 6.59]]}, {"site": "O1", "mean": -2.0, "tensor": [[-1.37, 0.5, -0.46], [0.3, -1.46, -0.7], [-0.23, -1.23, -3.16]]}, {"site": "O2", "mean": -1.86, "tensor": [[-1.82, 1.04, 0.55], [0.9, -2.45, -0.44], [0.63, -0.35, -1.32]]}]}, "structure": {"cell": {"a": 5.437, "b": 13.101, "c": 5.071, "beta": 91.57}, "sites": [["Sr", "4e", 0, 0.1659, 0.25], ["Ir", "4e", 0, 0.4326, 0.25], ["O", "8f", 0.1864, 0.4551, 0.5762], ["O", "8f", 0.2239, 0.3346, 0.1533]], "relaxed_in": "r²SCAN", "starting_structure": "a calculated one from the Alexandria database"}, "ground_state": {"method": "r²SCAN", "program": "dft", "energy_above_hull_meV_per_atom": 21, "magnetic_order": "antiferromagnetic"}, "notes_on_the_results": {"notes": ["Where the gap without exact exchange is narrow or closed, as it is here, HSE06's electronic permittivity can be far off.", "The remaining notes are on the crystal's structure and ground state.", "Another structure of this formula, one built by analogy with a form of SrUO₄, in space group Pbcm, lies 9 meV per atom below the crystal.", "Without a U, the gap in r²SCAN of a compound with moments on an open d shell can be several times too narrow."]}, "run_times": {"this_property": ["HSE06 single point (12 atoms, 48 k-points, spin-polarised): 2.8 min on 16 vCPUs (AMD EPYC).", "HSE06 DFPT permittivity and Born charges with their ground state (12 atoms, 48 k-points, spin-polarised): 24 min on 16 vCPUs (AMD EPYC).", "Together these used 7.1 vCPU-hours."]}}